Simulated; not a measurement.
{"reaction": "Zr(NH2)(OMe)3 → Zr(OMe)3 + NH2", "what": "Loss of NH2 from amidotrimethoxozirconium as a radical, in the gas", "ligands": {"NH2": "amido", "OMe": "methoxo"}, "about": "Each species is calculated as one uncharged molecule in vacuum, in its lowest form found, whatever its form in a real solid, liquid or vapour. Molecules are chosen to fill series, and some have never been made.", "series": ["Loss of NH2 from M(NH2)(OMe)3 as a radical, in the gas", "Loss of X from Zr(OMe)3X as a radical, in the gas", "Loss of NH2 from Zr(NH2)Z3 as a radical, in the gas"], "method": {"program": "The DFT code, in Gaussian basis sets, with all electrons and scalar relativity (X2C).", "structures": "Shapes, conformers and spins were searched with the learned potential OrbMol-v2. The lowest few of each spin were then relaxed in PBE0-D3(BJ), which also gave the harmonic vibrations. That used x2c-TZVPPall on C and H, and the energies' basis on other atoms.", "energies": "Single points on those structures, each with a search for lower electronic states, in x2c-TZVPPall (quadruple zeta from K on) with added diffuse functions, and with no counterpoise correction. Open shells are unrestricted, and so is a singlet where that lowers it. Each species has the spin that is lowest in ωB97M-V, which is the main method. ωB97M(2) is a double hybrid. Its second-order term can fail badly for a partly filled d shell, above all in the first row.", "CCSD(T)": "On restricted Hartree–Fock orbitals, in x2c-TZVPPall, plus MP2's change on going to x2c-QZVPPall with added diffuse functions. Hf to Hg instead have cc-pwCVTZ-PP and cc-pwCVQZ-PP, with core potentials. The valence is correlated, with any shells just under it, and the rest is frozen. It isn't extrapolated to a complete basis.", "thermal_terms": "An ideal gas at 1 bar, of rigid rotors with PBE0-D3(BJ)'s unscaled harmonic vibrations. The entropy of modes under about 100 cm⁻¹ is damped by Grimme's formula. Only one conformer counts, so entropies and free energies of floppy molecules are rough. All the methods share these terms, and the spin–orbit shift.", "charges_and_bond_orders": "Intrinsic charges and spin populations come from the DFT code's own form of intrinsic atomic orbitals, and bond orders are Wiberg–Mayer indices in similar orbitals.", "spin_orbit_coupling": "Its shift is that of self-consistent two-component PBE0, in a triple-zeta basis with spin–orbit core potentials on heavy atoms. A light degenerate radical has its first-order lowering instead, and a free F, Cl or Br atom has its hydride's shift plus that lowering (an atom's from the DFT code's built-in PBE atom)."}, "check_against_measurements": "This reaction counts as unchecked, as the check had too few cases like it. On 30 measured transition metals' bond enthalpies (nearly all to F, Cl or methyl, and none of them to Zr or Hf), ωB97M-V is off by a mean of 18 kJ/mol (4.8%), and passes the marks that were set beforehand.", "check_of_the_search": "Of 139 random reactions that were searched again, with 2.5 times the effort and other random starts, 0 of 263 species and 2 of 32 saddles came out over 4 kJ/mol lower. The largest fall in a barrier was 41 kJ/mol (13%). The reaction enthalpies moved by a mean of 0.1 kJ/mol (0.04%). That leaves out 1 whose repeat hadn't ended.", "products_less_reactants": {"enthalpy_at_298_K_kJ_per_mol": {"ωB97M-V": 407.6, "PBE0-D3(BJ)": 393.6, "r²SCAN-D4": 385.7, "ωB97M(2)": 405.0, "CCSD(T)": 402.2}, "agreement": "The 5 values agree on its sign. They span 22 kJ/mol, or 5% of ωB97M-V's.", "its_parts_kJ_per_mol": {"ωB97M-V electronic energy": 418.2, "spin–orbit shift": 0.0, "PBE0-D3(BJ) zero-point energy": -13.7, "heating to 298 K": 3.1}, "PBE0-D3(BJ)_entropy_at_298_K_J_per_mol_K": 153, "ωB97M-V_Gibbs_energy_at_1_bar_kJ_per_mol": {"298 K": 362, "500 K": 329, "700 K": 298}, "D3(BJ)_dispersion's_part_of_PBE0's_value_kJ_per_mol": 6.7}, "the_broken_bond_in_PBE0-D3(BJ)": {"ligand": "NH2", "distances_Å": {"Zr–N": 2.052}, "bond_order": 0.98, "relaxed_force_constant_N_per_m": 287, "ligand's_intrinsic_charge_e": -0.4, "ligand's_Bader_charge_e": -0.63, "electronic_energy_to_part_the_unrelaxed_fragments_kJ_per_mol": 432, "their_relaxation_afterwards_kJ_per_mol": {"the rest": -26, "the ligand": -2}}, "ceilings_on_the_rate": {"method": "A rough ceiling, as no path was searched: the equilibrium constant, times the rate at which the two products would rejoin if every collision of hard spheres 5 Å across did so, and at most kT/h. A barrier to rejoining, a change of spin or the need to line up makes the real rate lower, perhaps by powers of ten. It's the forward rate alone, in the high-pressure limit, so a small molecule at a reactor's pressure can be far slower, and a surface far faster. The rates aren't checked against measurements, and an error of 10 kJ/mol changes one 8-fold at 300 °C. The methods share their entropies, whose error can be tenfold too, and isn't in the spread.", "200 °C": {"log10_of_the_rate_per_s": {"ωB97M-V": -26.9, "PBE0-D3(BJ)": -25.3, "r²SCAN-D4": -24.4, "ωB97M(2)": -26.6, "CCSD(T)": -26.3}, "spread_across_methods_in_powers_of_ten": 2.4, "in_ωB97M-V": {"set_by": "the products' parting", "ΔH_kJ_per_mol": 406, "log10_of_the_prefactor_of_exp(−ΔH/RT)_per_s": 18.0}}, "300 °C": {"log10_of_the_rate_per_s": {"ωB97M-V": -19.0, "PBE0-D3(BJ)": -17.7, "r²SCAN-D4": -17.0, "ωB97M(2)": -18.8, "CCSD(T)": -18.5}, "spread_across_methods_in_powers_of_ten": 2.0, "in_ωB97M-V": {"set_by": "the products' parting", "ΔH_kJ_per_mol": 405, "log10_of_the_prefactor_of_exp(−ΔH/RT)_per_s": 17.9}}, "400 °C": {"log10_of_the_rate_per_s": {"ωB97M-V": -13.5, "PBE0-D3(BJ)": -12.4, "r²SCAN-D4": -11.8, "ωB97M(2)": -13.3, "CCSD(T)": -13.1}, "spread_across_methods_in_powers_of_ten": 1.7, "in_ωB97M-V": {"set_by": "the products' parting", "ΔH_kJ_per_mol": 403, "log10_of_the_prefactor_of_exp(−ΔH/RT)_per_s": 17.8}}}, "species": [{"species": "Zr(NH2)(OMe)3", "name": "amidotrimethoxozirconium", "formula": "C3H11NO3Zr", "spin": "singlet", "starts_relaxed": {"by the learned potential": 32, "by DFT, until clearly higher": 1}, "in_PBE0-D3(BJ)": {"bonds_to_the_centre": [{"ligand": "NH2", "count": 1, "distances_Å": {"Zr–N": 2.052}, "bond_order": 0.98, "relaxed_force_constant_N_per_m": 287, "ligand's_intrinsic_charge_e": -0.4}, {"ligand": "OMe", "count": 3, "distances_Å": {"Zr–O": 1.924}, "bond_order": 0.97, "relaxed_force_constant_N_per_m": 369, "ligand's_intrinsic_charge_e": -0.39}], "angles_degrees": {"N–Zr–O": [107, 111], "O–Zr–O": [109, 114]}, "centre's_charge_e": {"intrinsic": 1.59, "Bader": 2.61}, "dipole_moment_D": 0.39, "highest_filled_level_eV": -6.77, "orbital_gap_eV": 6.44, "zero_point_energy_kJ_per_mol": 388.7, "entropy_at_298_K_J_per_mol_K": 512, "strongest_harmonic_infrared_bands_[cm⁻¹,km/mol]": [[548, 159], [614, 179], [1210, 1377], [3002, 372], [3067, 195]], "atoms_Å": "Zr 0.000 0.000 0.000; N 0.255 -0.658 -1.927; H 1.061 -1.155 -2.277; H -0.399 -0.540 -2.687; C 2.915 0.469 1.473; O 1.757 0.247 0.742; H 3.109 1.541 1.581; H 3.777 0.017 0.971; H 2.836 0.032 2.474; C -1.840 2.740 0.068; O -1.063 1.602 -0.080; H -1.285 3.529 0.585; H -2.745 2.524 0.646; H -2.145 3.127 -0.911; C -1.625 -2.399 1.577; O -0.944 -1.315 1.048; H -1.723 -3.201 0.838; H -2.631 -2.107 1.898; H -1.096 -2.802 2.448"}}, {"species": "Zr(OMe)3", "name": "trimethoxozirconium", "formula": "C3H9O3Zr", "spin": "doublet", "⟨S²⟩_in_ωB97M-V": 0.751, "starts_relaxed": {"by the learned potential": 32, "by DFT, until clearly higher": 1}, "in_PBE0-D3(BJ)": {"bonds_to_the_centre": [{"ligand": "OMe", "count": 3, "distances_Å": {"Zr–O": 1.922}, "bond_order": 0.99, "relaxed_force_constant_N_per_m": 376, "ligand's_intrinsic_charge_e": -0.39}], "angles_degrees": {"O–Zr–O": [120]}, "centre's_charge_e": {"intrinsic": 1.18, "Bader": 2.04}, "centre's_intrinsic_spin_population": 1.05, "dipole_moment_D": 0.02, "highest_filled_level_eV": -4.37, "orbital_gap_eV": 3.2, "zero_point_energy_kJ_per_mol": 324.6, "entropy_at_298_K_J_per_mol_K": 470, "strongest_harmonic_infrared_bands_[cm⁻¹,km/mol]": [[526, 232], [1181, 38], [1207, 1422], [3007, 354], [3076, 207]], "atoms_Å": "Zr 0.000 0.000 0.000; C -3.122 -0.926 0.592; O -1.811 -0.550 0.332; H -3.511 -0.404 1.472; H -3.182 -2.003 0.779; H -3.768 -0.691 -0.260; C 1.461 -0.836 -2.849; O 0.862 -0.477 -1.650; H 1.580 0.039 -3.496; H 0.855 -1.576 -3.383; H 2.452 -1.267 -2.674; C 1.647 1.797 2.238; O 0.945 1.039 1.312; H 1.871 1.204 3.130; H 1.061 2.669 2.547; H 2.593 2.152 1.817"}}, {"species": "NH2", "name": "aminyl radical", "formula": "H2N", "smiles": "[NH2]", "spin": "doublet", "⟨S²⟩_in_ωB97M-V": 0.753}], "run_times": ["search over shapes, conformers and spins, with the learned potential OrbMol-v2, 3 runs (3 to 19 atoms): 13 to 127 s each on 4 vCPUs (AMD EPYC).", "PBE0-D3(BJ) relaxations and vibrations, in the DFT code, 2 runs (16 to 19 atoms): 277 to 295 s each on 8 vCPUs (AMD EPYC).", "single points in four functionals, with PBE0's charges and bond orders, in the DFT code, 2 runs (16 to 19 atoms): 129 to 196 s each on 8 vCPUs (AMD EPYC).", "PBE0-D3(BJ) relaxations and vibrations, in the DFT code (3 atoms): 11 s on 4 vCPUs (AMD EPYC).", "single points in four functionals, with PBE0's charges and bond orders, in the DFT code (3 atoms): 13 s on 4 vCPUs (AMD EPYC).", "PBE0 single points without and with spin–orbit coupling, in the DFT code (19 atoms): 15 s on 8 vCPUs (AMD EPYC).", "CCSD(T) in a triple-zeta basis, and MP2 in a quadruple-zeta one, in the DFT code (19 atoms): 662 s on 16 vCPUs (AMD EPYC).", "PBE0 single points without and with spin–orbit coupling, in the DFT code, 2 runs (3 to 16 atoms): 6 to 193 s each on 4 vCPUs (AMD EPYC).", "CCSD(T) in a triple-zeta basis, and MP2 in a quadruple-zeta one, in the DFT code, in which at least one calculation stopped for want of memory (16 atoms): 143 s on 16 vCPUs (AMD EPYC).", "CCSD(T) in a triple-zeta basis, and MP2 in a quadruple-zeta one, in the DFT code (16 atoms): 980 s on 32 vCPUs (AMD EPYC).", "CCSD(T) in a triple-zeta basis, and MP2 in a quadruple-zeta one, in the DFT code (3 atoms): 6 s on 4 vCPUs (AMD EPYC).", "PBE0-D3(BJ) single points of the two unrelaxed fragments, in the DFT code (16 atoms): 17 s on 4 vCPUs (AMD EPYC)."]}